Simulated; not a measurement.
{"formula": "Zr3Pd2Zn4", "space_group": "Cccm", "property": "electric field gradients and quadrupole couplings", "method": {"name": "r²SCAN", "program": "our DFT code", "known_error": "In our tests on 74 crystals, 83 quadrupole couplings of various elements lay typically 10% from the measured ones, and within 25% four times in five, though small ones can be far off."}, "notes": ["The gradients are for atoms at rest. Vzz is the tensor's principal value of largest size. A coupling is the size of eQVzz/h, for the isotope's tabulated quadrupole moment Q (Stone, IAEA, INDC(NDS)-0833, 2021). A site's number counts its element's sites in the structure's order.", "The gradient at Pd is what is left of large parts that cancel. In our repeats of gradients over 0.3 × 10²¹ V/m² that passed our other checks, our DFT code's and VASP's sizes differed by over a quarter at 3 of 36 sites of Pd and 12 of 55 of Pt."], "caution": "Some of these results are doubtful; see the notes after them.", "structure": {"cell": {"a": 7.8, "b": 13.576, "c": 5.659}, "sites": [["Zr", "4a", 0, 0, 0.25], ["Zr", "8h", 0, 0.3278, 0.25], ["Pd", "8l", 0.1638, 0.1608, 0], ["Zn", "8l", 0.1612, 0.5023, 0], ["Zn", "8l", 0.1721, 0.8345, 0]], "relaxed_in": "r²SCAN", "starting_structure": "a calculated one from the Alexandria database"}, "values": {"sites": {"Zr1": {"Vzz_1e21_V_per_m2": -6.28, "asymmetry": 0.88, "isotope": "91Zr", "quadrupole_coupling_size_MHz": 26.7, "highest_NQR_line_MHz": 7.21}, "Zr2": {"Vzz_1e21_V_per_m2": 5.8, "asymmetry": 0.36, "isotope": "91Zr", "quadrupole_coupling_size_MHz": 24.7, "highest_NQR_line_MHz": 7.23}, "Pd": {"Vzz_1e21_V_per_m2": 9.33, "asymmetry": 0.04, "isotope": "105Pd", "quadrupole_coupling_size_MHz": 149, "highest_NQR_line_MHz": 44.6}, "Zn1": {"Vzz_1e21_V_per_m2": 6.3, "asymmetry": 0.45, "Vzz_axis": "along c", "isotope": "67Zn", "quadrupole_coupling_size_MHz": 18.6, "highest_NQR_line_MHz": 5.38}, "Zn2": {"Vzz_1e21_V_per_m2": 4.54, "asymmetry": 0.58, "Vzz_axis": "along c (towards a neighbouring Pd)", "isotope": "67Zn", "quadrupole_coupling_size_MHz": 13.4, "highest_NQR_line_MHz": 3.8}}}, "ground_state": {"method": "r²SCAN", "program": "our DFT code", "energy_above_hull_meV_per_atom": 41, "magnetic_order": "none"}, "notes_on_the_results": {"notes": ["At Zr1, Zr2 and Pd, a coarser mesh of k-points may change the gradient by up to a quarter, or by 0.04 × 10²¹ V/m² where it is small.", "Where the asymmetry is near 1, Vzz's sign and axis say little."]}, "run_times": {"this_property": ["Our DFT code, r²SCAN single point with electric field gradients, 2 runs (18 atoms): 29 s (300 k-points) and 51 s (648 k-points) on 16 vCPUs (Intel Xeon)."]}}